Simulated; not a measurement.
{"formula": "TbPO4", "space_group": "I4_1/amd", "property": "how the gap and the moments change with volume and pressure", "method": {"name": "a calculation under pressure, starting from the crystal as relaxed in BEEF-vdW", "program": "VASP 6.6.1", "run_in": "BEEF-vdW", "as_run": ["VASP calculated the response to pressure, in BEEF-vdW."], "in_general": "The crystal is held at 2% less and more volume, or 1% if its gap is narrow, with its shape and atoms relaxed, in the ground state's own method and magnetic order. The gap is that method's own, and not a hybrid's. No slope counts where the two sides differ widely, as when another band edge or spin state takes over. Our DFT code or VASP gives each cell's forces, stress, moments and levels. Our DFT code relaxes the atoms, and our own scripts do so for VASP, whose stress they correct for its cutoff. They also choose the cells and take differences.", "caveats": ["Our PAW files hold the 4f electrons of Tb in the core, as those of a trivalent ion, so its 4f moments and levels are left out unless a method treats that shell by name."]}, "notes": ["These calculations were built for searches that have targets. A number that is said to meet or count for no target, or not to be judged, is one that we don't rely on."], "structure": {"origin_choice": 2, "cell": {"a": 7.012, "c": 6.098}, "sites": [["Tb", "4a", 0, 0.75, 0.125], ["P", "4b", 0, 0.25, 0.375], ["O", "16h", 0, 0.0769, 0.2164]], "relaxed_in": "BEEF-vdW", "starting_structure": "a measured one from the Crystallography Open Database"}, "values": {"gap's_slope_with_the_logarithm_of_the_volume_in_eV": null, "gap's_slope_with_pressure_in_meV_per_GPa": null, "least_direct_gap's_slope_with_the_logarithm_of_the_volume_in_eV": -7.39, "growth_of_the_moments_for_1%_more_volume_in_%": null, "bulk_modulus_under_hydrostatic_pressure_in_GPa": 125}, "notes_on_the_results": {"notes": ["VASP calculated the response to pressure, in BEEF-vdW.", "Under pressure: with 2% less and more volume (steps of 0.02 in ln V), and the shape and atoms relaxed, the pressure changes by +2.69 and −2.32 GPa, which is a bulk modulus of 125 GPa. Each 1% of volume changes a by 0.43% and c by 0.13%.", "The BEEF-vdW gap changes by +116 meV when squeezed and by −147 meV when stretched. Those make no single slope, as the bottom of the conduction bands moves to another k-point when squeezed. The squeezed side alone gives a dE/d ln V of −5.81 eV and the stretched side −7.35, and neither counts for a target.", "The least direct gap changes by +149 meV when squeezed and by −147 meV when stretched, so its dE/d ln V is −7.39 eV and its dE/dP is 59.0 meV per GPa."]}, "run_times": {"this_calculation": ["The learned potential PET-OMat, finite-difference Hessian to precondition DFT's relaxation, 5 runs (12 atoms): 9 to 10 s each on 4 vCPUs (Intel Xeon), summing to 47 s.", "VASP, BEEF-vdW relaxation in a fixed cell, 5 runs (12 atoms, 256 k-points): from 89 s to 2.1 min (both of those: 2 steps) on 16 vCPUs (AMD EPYC), summing to 9.2 min.", "VASP, BEEF-vdW single point with band energies, 3 runs (12 atoms, 4×4×4 k-mesh): from 49 s to 65 s (both of those: bands at 38 k-points) on 16 vCPUs (AMD EPYC), summing to 3.0 min.", "Together these used 3.3 vCPU-hours."]}}